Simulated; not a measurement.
{"formula": "Y3SnC", "space_group": "Pm-3m", "property": "phonon-limited electrical resistivity", "method": {"name": "Harmonic phonons and their coupling to the electrons by linear response in PBEsol, with spin–orbit coupling, and then the Boltzmann equation, whose result our own script scales to the converged plasma energy", "program": "dft", "known_error": "In our tests on 16 heavy metals it gave 0.6 to 1.3 times the measured resistivities, and typically 0.85 times."}, "notes": ["The mesh of phonons stands for a supercell 14 Å wide. The electrons' smearing of 0.4 eV, with which the phonons were calculated, can hide a weak charge-density wave. For the sums over the Fermi surface, the phonons and their coupling were interpolated onto a much denser mesh.", "The wire is a square one along an edge of the cubic cell, whose walls scatter every electron diffusely. Wires in other directions may differ: in our two tests on cubic metals, they gave up to 7% more in NiAl, and about twice as much in ReO₃.", "In our tests on 19 superconductors, which were without spin–orbit coupling, λ in PBEsol missed the value inferred from experiment by a factor of 1.4 on average.", "It's in PBEsol since we don't run r²SCAN's linear response with spin–orbit coupling."], "caution": "Some of these results are doubtful; see the notes after them.", "structure": {"cell": {"a": 4.887}, "sites": [["Y", "3c", 0, 0.5, 0.5], ["Sn", "1a", 0, 0, 0], ["C", "1b", 0.5, 0.5, 0.5]], "relaxed_in": "r²SCAN", "starting_structure": "a calculated one from the Materials Project"}, "values": {"resistivity_300K_microohm_cm": 29, "resistivity_rise_300K_percent_per_K": 0.38, "resistivity_77K_microohm_cm": 4.2, "resistivity_of_8nm_wire_along_best_of_three_axes_300K_microohm_cm": 62, "current_weighted_mean_free_path_300K_nm": 8.2, "drude_lifetime_300K_fs": 18, "electronic_thermal_conductivity_by_wiedemann_franz_300K_W_per_m_K": 26, "plasma_energy_eV": 3.1, "root_mean_square_fermi_speed_1e6_m_per_s": 0.45, "states_of_both_spins_at_fermi_level_per_eV_per_atom": 0.41, "electron_phonon_coupling_lambda": 0.22, "transport_electron_phonon_coupling": 0.25, "phonon_energy_below_which_half_of_the_transport_coupling_lies_meV": 18, "phonon_energy_below_which_half_of_the_resistivity_at_77K_lies_meV": 15}, "ground_state": {"method": "r²SCAN", "program": "dft", "energy_above_hull_meV_per_atom": 0, "magnetic_order": "none"}, "notes_on_the_results": {"notes": ["The values aren't for the structure given, but for the one to which it relaxes again in PBEsol without spin–orbit coupling, where its volume is 3.3% smaller.", "In μΩ cm, the resistivity is 1207 times the transport coupling, λ_tr, over the square of the plasma energy in eV, times 0.92 for how fully 300 K excites the phonons, and times 0.99 for the rest: the current favours the states that scatter least, and the bands change within kT of the Fermi level. The rise with temperature and the value at 77 K are by Ziman's formula, which at 77 K lay 10 to 80% above the full Boltzmann equation in our tests.", "The mean free path isn't scaled to the converged plasma energy, and its convergence with the mesh for the Fermi surface wasn't checked. With an eighth of the points on the mesh for the Fermi surface, the resistivity comes out within 1%, and the wire's differs by under 1%. The full mesh's density of states is within 3% of the converged one. The phonons' own mesh wasn't refined. The phonons were calculated directly at none of the wavevectors that would double the primitive cell, so an instability there could be missed."]}, "run_times": {"this_property": ["PBEsol single point, 2 runs (5 atoms): 3 s (5×5×5 k-mesh) and 5 s (864 k-points) on 4 vCPUs (AMD EPYC).", "PBEsol relaxation (5 atoms, 500 k-points, 4 steps): 7 s on 4 vCPUs (AMD EPYC).", "PBEsol+SOC DFPT electron–phonon coupling with its ground state, Boltzmann resistivity and Eliashberg equations (5 atoms, 6×6×6 k-mesh, 3×3×3 q-mesh, 18×18×18 fine k- and q-mesh): 4.6 min on 60 vCPUs (Intel Xeon).", "Together these used 4.6 vCPU-hours."]}}